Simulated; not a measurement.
{"formula": "Cu3Fe(PO4)4", "space_group": "Pm", "property": "band gap and magnetic moments under pressure", "method": {"name": "r²SCAN+U (U = 2.5 eV on Fe), from cells of slightly less and more volume with the shape and atoms relaxed, at 0 K", "program": "dft", "known_error": "In our tests of r²SCAN on nine mostly stiff crystals without moments, the gap's dE/d ln V was on average 1.0 eV from the measured one and its dE/dP 7 meV per GPa, though a soft crystal's error per GPa can be many times that, and those tests say nothing of a magnet's slopes."}, "notes": ["The remaining notes are on the crystal's structure and ground state.", "r²SCAN binds monovalent Cu in oxides too weakly against divalent Cu and the metal, by about 0.1 eV for each Cu atom in our test against measurement. So it makes Cu₂O unstable against CuO and Cu, though the real one is stable.", "In our tests on oxides, the gap in r²SCAN with a U missed measured ones by 0.5 eV on average, and was about as often too wide as too narrow.", "r²SCAN+U can choose the wrong magnetic order, or give one to a crystal that really has none."], "caution": "Some of these results are doubtful; see the notes after them.", "values": {"gap_slope_with_pressure_meV_per_GPa": -5.8, "gap_slope_with_log_volume_eV": 0.22, "least_direct_gap_slope_with_log_volume_eV": 0.22, "log_moment_slope_with_log_volume": 0.02, "hydrostatic_bulk_modulus_GPa": 37.6}, "structure": {"cell": {"a": 5.059, "b": 5.923, "c": 9.924, "beta": 93.05}, "sites": [["Cu", "1a", 0, 0, 0], ["Cu", "1a", 0.2303, 0, 0.499], ["Cu", "1b", 0.502, 0.5, 0.8786], ["Fe", "1b", 0.835, 0.5, 0.3978], ["P", "1a", 0.4189, 0, 0.8037], ["P", "1a", 0.7984, 0, 0.2929], ["P", "1b", 0.3251, 0.5, 0.5805], ["P", "1b", 0.9519, 0.5, 0.0791], ["O", "1a", 0.1024, 0, 0.3265], ["O", "1a", 0.1231, 0, 0.8285], ["O", "1a", 0.447, 0, 0.6497], ["O", "1a", 0.7754, 0, 0.1376], ["O", "1b", 0.0097, 0.5, 0.2308], ["O", "1b", 0.2723, 0.5, 0.7308], ["O", "1b", 0.6152, 0.5, 0.5569], ["O", "1b", 0.6494, 0.5, 0.0512], ["O", "2c", 0.0876, 0.2997, 0.0112], ["O", "2c", 0.1582, 0.307, 0.5073], ["O", "2c", 0.5749, 0.1986, 0.8687], ["O", "2c", 0.6686, 0.209, 0.3517]], "relaxed_in": "r²SCAN+U (U = 2.5 eV on Fe)", "starting_structure": "a calculated one from the Materials Project"}, "ground_state": {"method": "r²SCAN+U", "program": "dft", "energy_above_hull_meV_per_atom": 76, "band_gap_eV": 0.05, "magnetic_order": "antiferromagnetic"}, "notes_on_the_results": {"notes": ["With 1% less and more volume (steps of 0.01 in ln V), and the shape and atoms relaxed, in the same magnetic order, the pressure changes by +0.39 and −0.36 GPa, which is a bulk modulus of 37.6 GPa. Each 1% of volume changes a by 0.67%, b by 0.11% and c by 0.22%, and the angles too.", "The r²SCAN+U gap changes by −3 meV when squeezed and by +2 meV when stretched, so dE/d ln V is 0.22 eV and dE/dP is −5.8 meV per GPa.", "The gap stays direct, so the least direct gap has nearly the same slope.", "The integral of the spin density's size, which is 0.21 μB per atom, changes by −0.02% when squeezed and by +0.02% when stretched, so d ln m/d ln V is 0.02.", "Its elastic constants didn't settle whether the structure is mechanically stable, and these results are for it with its symmetry kept.", "A slope of under 1 eV in the volume is within the method's error, so even its sign is unsure."]}, "run_times": {"this_property": ["r²SCAN+U relaxation in a fixed cell, 7 runs (48 atoms, 180 k-points, spin-polarised): from 2.0 min (1 step) to 13 min (7 steps) on 16 vCPUs (AMD EPYC), summing to 46 min.", "r²SCAN+U single point with band energies, 3 runs (48 atoms, 180 k-points, bands at 131 k-points, spin-polarised): 5.0 to 5.2 min each on 16 vCPUs (AMD EPYC), summing to 15 min.", "Together these used 16 vCPU-hours."]}}